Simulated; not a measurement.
{"material": "amorphous Nb₀.₇Hf₀.₃O₂.₃₅ on GaN", "family": "amorphous insulators on GaN and silicon carbide", "design": {"channel": "GaN", "host": "Nb", "guest": "Hf", "share": 0.3, "nitrogen": 0}, "what": "one cell of amorphous Nb₀.₇Hf₀.₃O₂.₃₅", "formula": "Hf9Nb20O68", "method": "Quenched from the melt with the learned potential PET-MAD, which also gave the vibrations, and relaxed with its cell in r²SCAN (our DFT code). The gap with vibrations is from one snapshot, so its difference from the gap at rest is noisy. A gap is at Γ. It passes over one filled level for every 20 anions, and up to as many empty ones that are spread over fewer than ten atoms. The number of empty levels that are passed over is 0 in r²SCAN, 0 in HSE06, and in dielectric-dependent PBE0 0 at rest and 1 in the snapshot. So those four gaps may not all end on the same level. With no empty level passed over in each, and the same filled ones, the gaps would be 3.59, 4.63, 5.28 and 5.10 eV. Our DFT code is version 0.2.0, and VASP is version 6.6.1, in our patched build r10. PET-MAD gives forces in two ways, as the gradient of its energy and by a quicker direct prediction, which needn't agree with it. This cell was quenched with the gradient, and the glasses in the method's own check against measurements with the direct forces. The optical permittivity is from r²SCAN in VASP.", "check_against_measurements": {"summary": "Barriers for holes were compared with 18 photoemission values from three groups, mostly of simple oxides on GaN. A change of insulator within one group's values was 0.63 eV off, against 1.03 eV for predicting no change, but among the metal oxides alone it was hardly better than predicting no change. Barriers for electrons failed the same check (1.6 eV off, no better than no change), and oxynitrides, the interface's own dipole and the other properties are unchecked.", "properties": {"barrier for holes": {"bar": "missed, with an error in a change of 0.63 eV, where 0.5 was allowed and predicting no change gives 1.03", "least_change_taken_as_resolved": "0.65 eV"}}, "failed": {"barrier for electrons": "an error in a change of 1.63 eV, against a bar of 0.50 and 1.60 for predicting no change"}}, "known_limit": "Against 12 measured cases on GaN and SiC, ten of this method's conduction edges were within about 0.8 eV, as often high as low. MgO's was about 3 eV too low, and that of an oxide of Al and Ti 1.5 eV too high. So a change in the barrier for electrons between insulators was no better than predicting none.", "caveats": ["By our own rule, a cell is partly crystallised if its cations' strongest Bragg peak is over half a perfect crystal's. Glassy ones have 0.15 to 0.4 of it, and some lie between.", "The hybrid's gaps of these glasses can miss those of real films by about 2 eV either way. Silica's is 9.9 eV against a measured 8.9 (Afanas'ev and Stesmans, 2000), and MgO's barriers on GaN are 2.3 eV for holes and 0.1 for electrons, against a measured 1.2 and 2.8 (Supardan and colleagues, 2019)."], "quench_ps": 14.1, "partly_crystallised": false, "density_g_cm3": 5.111, "optical_permittivity_zz": 4.208, "gap_ev": {"r2scan": 3.593, "hse06": 4.631, "dielectric_dependent_pbe0": 5.285, "dielectric_dependent_pbe0_with_vibrations": 5.21}, "cations": {"Hf": {"anions_around": 6.0, "median_bond_angstrom": 2.082}, "Nb": {"anions_around": 5.35, "median_bond_angstrom": 1.936}}, "largest_force_left_ev_angstrom": 0.041, "structure_from_learned_potential": {"lattice_angstrom": [[11.515, 0.0, 0.0], [0.0, 11.515, 0.0], [0.0, 0.0, 11.515]], "sites_fractional": [["Hf", 0.4124, 0.6891, 0.2611], ["O", 0.9057, 0.8232, 0.4649], ["O", 0.8346, 0.9604, 0.2469], ["O", 0.8979, 0.8384, 0.8643], ["Nb", 0.3358, 0.949, 0.9496], ["Nb", 0.9401, 0.5569, 0.0408], ["Nb", 0.7887, 0.7192, 0.803], ["Nb", 0.5292, 0.127, 0.7299], ["O", 0.4437, 0.0648, 0.8451], ["O", 0.5151, 0.5111, 0.9084], ["O", 0.2474, 0.9348, 0.5029], ["Nb", 0.7476, 0.0564, 0.1559], ["O", 0.7453, 0.9823, 0.0191], ["O", 0.4198, 0.3995, 0.1093], ["O", 0.7653, 0.7107, 0.3106], ["Nb", 0.7136, 0.5628, 0.2746], ["Nb", 0.5921, 0.4505, 0.7657], ["O", 0.6416, 0.2088, 0.071], ["Hf", 0.365, 0.584, 0.5593], ["O", 0.8287, 0.18, 0.9249], ["O", 0.8593, 0.2496, 0.4281], ["O", 0.42, 0.8227, 0.8882], ["O", 0.2521, 0.632, 0.2623], ["O", 0.4486, 0.182, 0.5903], ["O", 0.4169, 0.9992, 0.0708], ["Hf", 0.2498, 0.2288, 0.2304], ["O", 0.9492, 0.5001, 0.5352], ["O", 0.5029, 0.9483, 0.6528], ["Nb", 0.9515, 0.6836, 0.5238], ["Hf", 0.0453, 0.8329, 0.9711], ["Hf", 0.9194, 0.8055, 0.2838], ["O", 0.3359, 0.2426, 0.3912], ["O", 0.0633, 0.2289, 0.8223], ["O", 0.5636, 0.2842, 0.3248], ["Hf", 0.531, 0.807, 0.7624], ["Hf", 0.8125, 0.0069, 0.8484], ["O", 0.4195, 0.7382, 0.6455], ["Nb", 0.4668, 0.2898, 0.4655], ["O", 0.0619, 0.913, 0.3261], ["O", 0.4704, 0.9882, 0.4069], ["Nb", 0.0989, 0.4754, 0.6021], ["O", 0.5544, 0.5899, 0.2754], ["O", 0.7092, 0.3936, 0.8959], ["O", 0.4196, 0.8535, 0.2315], ["O", 0.2246, 0.0579, 0.8744], ["O", 0.9857, 0.4057, 0.2966], ["Nb", 0.3953, 0.5265, 0.0062], ["O", 0.2466, 0.5533, 0.6837], ["O", 0.0436, 0.5219, 0.7566], ["O", 0.0497, 0.6513, 0.9453], ["O", 0.752, 0.4756, 0.4026], ["O", 0.6731, 0.4143, 0.1552], ["Nb", 0.1027, 0.1336, 0.9426], ["O", 0.8462, 0.2039, 0.1719], ["Nb", 0.778, 0.3058, 0.0032], ["Nb", 0.4379, 0.0138, 0.2485], ["O", 0.3995, 0.7173, 0.4364], ["O", 0.2078, 0.8834, 0.0248], ["O", 0.0071, 0.6512, 0.3558], ["O", 0.1126, 0.3198, 0.604], ["O", 0.6412, 0.2967, 0.5331], ["O", 0.4157, 0.1856, 0.182], ["O", 0.9972, 0.0121, 0.9719], ["O", 0.9698, 0.7814, 0.1175], ["O", 0.681, 0.0907, 0.7567], ["Nb", 0.157, 0.6284, 0.8122], ["O", 0.2594, 0.5477, 0.9206], ["Nb", 0.5484, 0.3051, 0.1666], ["Hf", 0.4052, 0.8782, 0.5232], ["O", 0.1973, 0.5243, 0.4698], ["Nb", 0.7774, 0.3722, 0.5444], ["O", 0.07, 0.5501, 0.1424], ["Nb", 0.1442, 0.0185, 0.4051], ["O", 0.8312, 0.6136, 0.9166], ["O", 0.09, 0.1733, 0.3102], ["O", 0.4315, 0.4454, 0.4743], ["Nb", 0.1306, 0.5317, 0.294], ["O", 0.6307, 0.6615, 0.7824], ["O", 0.0612, 0.0883, 0.5239], ["O", 0.9205, 0.3966, 0.0197], ["O", 0.0845, 0.6922, 0.6012], ["O", 0.6954, 0.8689, 0.7996], ["O", 0.603, 0.0415, 0.2269], ["O", 0.8449, 0.686, 0.6579], ["O", 0.478, 0.5109, 0.6746], ["O", 0.5427, 0.2952, 0.7692], ["Hf", 0.001, 0.1822, 0.6614], ["O", 0.7212, 0.4721, 0.6645], ["O", 0.1563, 0.7866, 0.8191], ["Nb", 0.9458, 0.257, 0.2993], ["O", 0.4213, 0.658, 0.0849], ["O", 0.1635, 0.2067, 0.0745], ["O", 0.8671, 0.2851, 0.6483], ["O", 0.2115, 0.3944, 0.2581], ["O", 0.2707, 0.0507, 0.285], ["O", 0.8273, 0.5764, 0.1501], ["O", 0.9285, 0.0469, 0.7326]]}, "structure_after_r2scan": {"lattice_angstrom": [[11.474, -0.032, -0.087], [-0.032, 10.893, -0.051], [-0.087, -0.051, 11.835]], "sites_fractional": [["Hf", 0.4498, 0.6737, 0.2689], ["O", 0.8393, 0.7761, 0.4171], ["O", 0.8448, 0.9584, 0.2376], ["O", 0.8974, 0.8483, 0.8611], ["Nb", 0.3502, 0.9207, 0.9626], ["Nb", 0.9373, 0.5936, 0.0629], ["Nb", 0.7796, 0.7232, 0.8112], ["Nb", 0.5333, 0.11, 0.724], ["O", 0.4718, 0.0013, 0.8321], ["O", 0.5132, 0.5238, 0.9066], ["O", 0.2746, 0.9256, 0.4851], ["Nb", 0.7524, 0.0555, 0.1492], ["O", 0.7532, 0.982, 0.0136], ["O", 0.4146, 0.4015, 0.088], ["O", 0.6296, 0.7056, 0.2793], ["Nb", 0.7017, 0.5567, 0.2749], ["Nb", 0.5862, 0.446, 0.7702], ["O", 0.6376, 0.2261, 0.0832], ["Hf", 0.3685, 0.5753, 0.5592], ["O", 0.8291, 0.1925, 0.9283], ["O", 0.8441, 0.2547, 0.4084], ["O", 0.4079, 0.781, 0.8837], ["O", 0.2717, 0.6514, 0.2728], ["O", 0.4294, 0.1747, 0.608], ["O", 0.4337, 0.9534, 0.0892], ["Hf", 0.2436, 0.2287, 0.2297], ["O", 0.9404, 0.4951, 0.528], ["O", 0.5314, 0.9508, 0.6249], ["Nb", 0.9139, 0.672, 0.5222], ["Hf", 0.0469, 0.8399, 0.9597], ["Hf", 0.9334, 0.7978, 0.2763], ["O", 0.3043, 0.2172, 0.4034], ["O", 0.0909, 0.2327, 0.8133], ["O", 0.5526, 0.2737, 0.326], ["Hf", 0.519, 0.8171, 0.7577], ["Hf", 0.8133, 0.0221, 0.845], ["O", 0.4144, 0.7533, 0.6325], ["Nb", 0.4491, 0.2508, 0.4667], ["O", 0.0626, 0.9059, 0.3436], ["O", 0.4767, 0.0509, 0.4102], ["Nb", 0.0977, 0.4921, 0.5927], ["O", 0.5305, 0.5013, 0.2585], ["O", 0.7042, 0.4094, 0.9014], ["O", 0.4375, 0.8565, 0.3047], ["O", 0.2675, 0.0699, 0.9096], ["O", 0.9955, 0.4114, 0.2941], ["Nb", 0.3965, 0.5441, 0.0025], ["O", 0.2384, 0.575, 0.6802], ["O", 0.0369, 0.529, 0.7446], ["O", 0.0406, 0.6465, 0.9419], ["O", 0.7381, 0.4947, 0.4172], ["O", 0.6979, 0.4242, 0.1587], ["Nb", 0.1303, 0.1502, 0.9424], ["O", 0.8522, 0.2068, 0.1622], ["Nb", 0.7716, 0.3207, 0.0109], ["Nb", 0.4476, 0.0232, 0.2534], ["O", 0.4417, 0.6828, 0.441], ["O", 0.2144, 0.8629, 0.0232], ["O", 0.0219, 0.6548, 0.355], ["O", 0.1206, 0.3306, 0.6025], ["O", 0.6345, 0.2614, 0.5312], ["O", 0.4112, 0.1909, 0.1818], ["O", 0.0218, 0.0273, 0.9676], ["O", 0.971, 0.7856, 0.1042], ["O", 0.6901, 0.1036, 0.7437], ["Nb", 0.1539, 0.6255, 0.8148], ["O", 0.2541, 0.5457, 0.9221], ["Nb", 0.5412, 0.3303, 0.1819], ["Hf", 0.4358, 0.8728, 0.4909], ["O", 0.2046, 0.5345, 0.4716], ["Nb", 0.7632, 0.3549, 0.5372], ["O", 0.0779, 0.5674, 0.146], ["Nb", 0.1622, 0.0183, 0.405], ["O", 0.8134, 0.6378, 0.9447], ["O", 0.0866, 0.1669, 0.3075], ["O", 0.4277, 0.4168, 0.4854], ["Nb", 0.1466, 0.5511, 0.294], ["O", 0.6238, 0.6641, 0.7754], ["O", 0.0847, 0.0862, 0.5281], ["O", 0.9045, 0.4259, 0.0438], ["O", 0.0539, 0.7079, 0.5746], ["O", 0.6908, 0.8757, 0.806], ["O", 0.6106, 0.032, 0.2215], ["O", 0.8349, 0.6924, 0.664], ["O", 0.4661, 0.5046, 0.6838], ["O", 0.5347, 0.2827, 0.7814], ["Hf", 0.0162, 0.1811, 0.6591], ["O", 0.7086, 0.453, 0.6636], ["O", 0.1461, 0.793, 0.8144], ["Nb", 0.9451, 0.2587, 0.2929], ["O", 0.4292, 0.6731, 0.0973], ["O", 0.1577, 0.235, 0.0773], ["O", 0.8738, 0.274, 0.6263], ["O", 0.2281, 0.4026, 0.2664], ["O", 0.2702, 0.0369, 0.2691], ["O", 0.8404, 0.6275, 0.2002], ["O", 0.9359, 0.0498, 0.7358]]}, "run_times": ["r²SCAN and HSE06 on the channel's crystal in our DFT code (4 atoms): 11 s on 16 vCPUs (Intel Xeon).", "melt and quench of the insulator on the channel with PET-MAD, 10 runs (281 atoms): 1,244 to 2,333 s each on 16 vCPUs (AMD EPYC).", "r²SCAN relaxation of the stack in our DFT code, 10 runs (371 atoms): 464 to 2,233 s each on 16 vCPUs (AMD EPYC, Intel Xeon).", "melt, quench and vibrations of the glass with PET-MAD, on its energy's gradient, 6 runs (97 atoms): 3,056 to 4,097 s each on 4 vCPUs (AMD EPYC).", "r²SCAN relaxation of the glass in our DFT code, 6 runs (97 atoms): 85 to 609 s each on 16 vCPUs (AMD EPYC).", "levels of the glass in our DFT code, once with HSE06 and twice with dielectric-dependent PBE0, 6 runs (97 atoms): 247 to 497 s each on 16 vCPUs (AMD EPYC, Intel Xeon)."]}